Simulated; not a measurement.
{"formula": "CsBi2Br7", "space_group": "P-1", "property": "refractive index and optical absorption", "method": {"name": "r²SCAN with spin–orbit coupling, by independent particles, with the shift that would give HSE06's gap without the coupling, and without excitons, local fields or phonons", "program": "dft", "known_error": "In our tests it missed 15 measured gaps of compounds of Tl, Pb or Bi by 0.4 eV on average, mostly too low, and eight refractive indices were 4% too high."}, "notes": ["Each transition is smeared by 0.1 eV, which limits how well an onset is placed.", "The remaining notes are on the crystal's structure and ground state.", "Without spin–orbit coupling, the gap in r²SCAN+rVV10 of a compound of Pb, Bi or Po can be far wider than the real one, as it is in PbTe and Bi₂Te₃.", "With spin–orbit coupling a gap in r²SCAN+rVV10 is usually too narrow, so it needn't be nearer the real one than the gap without."], "values": {"refractive_index_at_long_wavelengths": 2.22, "electronic_permittivity": 4.91, "refractive_index_at_589_nm": 2.41, "refractive_index_at_589_nm_by_polarisation": {"at 24° from a": 2.39, "at 31° from c": 2.42, "at 35° from b": 2.43}, "birefringence_at_long_wavelengths": 0.035, "birefringence_at_589_nm": 0.044, "abbe_number": 6.2, "onset_of_direct_absorption_at_1_per_μm_eV": 2.93, "onset_above_band_gap_eV": 0.07, "onset_of_direct_absorption_at_10_per_μm_eV": 2.94, "direct_absorption_at_589_nm_per_μm": 0, "efficiency_of_an_ideal_solar_cell_0.5_μm_thick_by_direct_absorption_percent": 5.3}, "structure": {"cell": {"a": 7.518, "b": 9.559, "c": 10.575, "alpha": 76.04, "beta": 83.9, "gamma": 76.41}, "sites": [["Cs", "2i", 0.1105, 0.1377, 0.1863], ["Bi", "2i", 0.1928, 0.2946, 0.5593], ["Bi", "2i", 0.3723, 0.6404, 0.1254], ["Br", "2i", -0.0054, 0.7655, 0.1735], ["Br", "2i", 0.1309, 0.6245, 0.5717], ["Br", "2i", 0.2299, 0.0118, 0.5526], ["Br", "2i", 0.2514, 0.4861, 0.9504], ["Br", "2i", 0.3666, 0.8794, 0.9295], ["Br", "2i", 0.3981, 0.3423, 0.3247], ["Br", "2i", 0.461, 0.7919, 0.2992]], "relaxed_in": "r²SCAN+rVV10", "starting_structure": "a calculated one from the Materials Project"}, "ground_state": {"method": "r²SCAN+rVV10", "program": "dft", "energy_above_hull_meV_per_atom": 0, "magnetic_order": "none"}, "notes_on_the_results": {"notes": ["Every transition is moved up by 0.50 eV, which without the coupling would make the least direct gap 3.74 eV, as in HSE06. The coupling narrows r²SCAN's least direct gap by 0.80 eV, to 2.43 eV, which the shift makes 2.93 eV. It narrows r²SCAN's band gap by 0.82 eV, and the same change turns the 3.67 eV in HSE06 into 2.86 eV.", "Up to 10 eV, the mean ε₂, smoothed, has peaks of 5.0 at 4.2 eV and 5.6 at 5.9 eV.", "Sunlight (AM1.5G) offers 2.7 mA/cm² above the band gap of 2.86 eV, of which a film 500 nm thick on a mirror, with no reflection at its front, absorbs 2.3 by direct transitions. With only the radiative loss of a perfect absorber with that gap, a film's efficiency would be 5.3%.", "Without the coupling, by the same functional and shift, absorption would reach 1 per μm at 3.74 eV, which is 0.07 eV above its band gap of 3.67 eV; the index at 589 nm would be 2.27; the Abbe number would be 12.7; a film's efficiency would be 0.4%."]}, "run_times": {"this_property": ["r²SCAN single point (20 atoms, 12 k-points): 11 s on 4 vCPUs (AMD EPYC).", "r²SCAN single point (20 atoms, 60 k-points): 16 s on 16 vCPUs (AMD EPYC).", "r²SCAN single point with band energies, 2 runs (20 atoms, 12 k-points): 14 s (bands at 36 k-points) and 19 s (bands at 65 k-points) on 16 vCPUs (AMD EPYC).", "HSE06 single point with band energies (20 atoms, 8 k-points, bands at 6 k-points): 37 s on 32 vCPUs (AMD EPYC).", "r²SCAN+SOC single point with band energies (20 atoms, 12 k-points, with a search for the band edges over many further k-points): 42 s on 16 vCPUs (AMD EPYC).", "r²SCAN+SOC single point with independent-particle optics (20 atoms, 18 k-points, 144-point k-mesh for the optics, 242 empty bands): 37 min on 32 vCPUs (AMD EPYC).", "r²SCAN single point with independent-particle optics, 2 runs (20 atoms, 121 empty bands): 2.8 min (18 k-points, 144-point k-mesh for the optics) and 4.3 min (24 k-points) on 16 vCPUs (AMD EPYC).", "Together these used 23 vCPU-hours."]}}